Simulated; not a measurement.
{"formula": "ZrCoNi", "space_group": "Imma", "property": "magnetic moments under pressure", "method": {"name": "r²SCAN, from cells of slightly less and more volume with the shape and atoms relaxed, at 0 K", "program": "dft", "known_error": "In our tests of r²SCAN on three strongly magnetic metals, the net moment's fall with pressure was within 12% of the measured one in two of them, but three times too small in YFe₂, and in 29 crystals whose d ln m/d ln V was 1 or more, another meta-GGA found no magnetic order in half, and typically differed by a factor of two in the rest."}, "notes": ["The remaining notes are on the crystal's structure and ground state.", "r²SCAN puts the magnetic metals Cr, Fe and Co too low in energy beside many of their compounds, so one that has been made can seem unstable, most of all where that element is among its competing phases.", "r²SCAN can give a metal moments that are too large, or that the real one lacks, and can choose the wrong order."], "caution": "The crystal's structure or ground state is in some doubt; see the notes after the results.", "structure": {"cell": {"a": 4.911, "b": 4.805, "c": 7.03}, "sites": [["Zr", "4e", 0, 0.25, 0.6282], ["Co", "4a", 0, 0, 0], ["Ni", "4c", 0.25, 0.25, 0.25]], "relaxed_in": "r²SCAN", "starting_structure": "a calculated one from the Materials Project"}, "values": {"log_moment_slope_with_log_volume": 2.51, "hydrostatic_bulk_modulus_GPa": 164}, "ground_state": {"method": "r²SCAN", "program": "dft", "energy_above_hull_meV_per_atom": 61, "magnetic_order": "antiferromagnetic"}, "notes_on_the_results": {"notes": ["With 2% less and more volume (steps of 0.02 in ln V), and the shape and atoms relaxed, in the same magnetic order, the pressure changes by +3.41 and −3.14 GPa, which is a bulk modulus of 164 GPa. Each 1% of volume changes a by 0.38%, b by 0.23% and c by 0.39%.", "The integral of the spin density's size, which is 0.62 μB per atom, changes by −5.14% when squeezed and by +4.88% when stretched, so d ln m/d ln V is 2.51.", "The remaining notes are on the crystal's structure and ground state.", "In its magnetic order, a distortion strains the crystal by up to 0.2% and shifts atoms by up to 0.02 Å, which is averaged out in the structure that is given."]}, "run_times": {"this_property": ["r²SCAN relaxation in a fixed cell, 9 runs (12 atoms, 500 k-points, spin-polarised): from 38 s (1 step) to 81 s (4 steps) on 16 vCPUs (AMD EPYC), summing to 8.9 min."]}}